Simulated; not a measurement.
{"formula": "Ba2Nb15O32", "space_group": "R-3", "property": "a calculation that gave no result", "of": {"calculation": "the phonons' Boltzmann equation", "settings": {"functional": "r2SCAN", "temperature": 300, "grain": 100}}, "method": {"name": "the phonons' Boltzmann equation, for the crystal as relaxed in r²SCAN", "program": "dft"}, "notes": ["The remaining notes are on the crystal's structure and ground state.", "Without a U, r²SCAN can turn an insulating oxide or halide with moments into a metal.", "r²SCAN can give a metal moments that are too large, or that the real one lacks, and can choose the wrong order."], "structure": {"cell": {"a": 7.804, "c": 35.6}, "sites": [["Ba", "6c", 0, 0, 0.3617], ["Nb", "3a", 0, 0, 0], ["Nb", "6c", 0, 0, 0.1393], ["Nb", "18f", 0.0233, 0.2167, 0.533], ["Nb", "18f", 0.0685, 0.4786, 0.4003], ["O", "6c", 0, 0, 0.238], ["O", "18f", 0.014, 0.2175, 0.0321], ["O", "18f", 0.031, 0.2328, 0.4316], ["O", "18f", 0.0577, 0.2344, 0.2934], ["O", "18f", 0.0622, 0.2353, 0.8959], ["O", "18f", 0.0705, 0.2396, 0.1668]], "relaxed_in": "r²SCAN", "starting_structure": "a calculated one from the Materials Project"}, "ground_state": {"method": "r²SCAN", "program": "dft", "energy_above_hull_meV_per_atom": 0, "magnetic_order": "ferromagnetic"}, "notes_on_the_results": {"notes": ["The conductivity isn't settled, since in 2 of the first 2 pairs of displaced supercells the electrons settled with other magnetic moments than the crystal's at rest. The supercells have other k-points and another smearing than the ground state, which can change a metal's moments too.", "The remaining notes are on the crystal's structure and ground state.", "The ground state's Fermi level lies less than 0.1 eV above a gap of about 1.1 eV, with 1 electron between them for every 49 atoms."]}, "run_times": {"this_calculation": ["Drawing of randomly displaced supercells: 6 s on 4 vCPUs (Intel Xeon).", "r²SCAN single point, 4 runs (spin-polarised): from 5.6 min (147 atoms, 16 k-points) to 11 min (245 atoms, 2×2×2 k-mesh) on 16 vCPUs (AMD EPYC), summing to 34 min.", "Together these used 9.0 vCPU-hours."]}}